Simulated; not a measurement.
{"formula": "Co3S4", "space_group": "C2/m", "property": "band gap", "method": {"name": "HSE06, without phonons or spin–orbit coupling", "program": "dft", "known_error": "In our tests HSE06 left no gap in two magnets that are measured to have one of about 1 eV or more."}, "notes": ["The calculation keeps the crystal's symmetry, so it could miss a gap that needs orbitals or charges to order, or atoms to pair.", "The remaining notes are on the crystal's structure and ground state.", "Without a U, r²SCAN can turn an insulating sulfide or selenide with moments into a metal, as r²SCAN did GaV₄S₈ in our tests, though most such metals had no gap in HSE06 either."], "caution": "The crystal's structure or ground state is in some doubt; see the notes after the results.", "values": {"band_gap_eV": 0.0, "sizes_of_the_largest_moments_within_atomic_spheres_μB": {"Co": 1.01}}, "structure": {"cell": {"a": 9.885, "b": 10.278, "c": 5.888, "beta": 107.09}, "sites": [["Co", "2a", 0, 0, 0], ["Co", "4h", 0, 0.1604, 0.5], ["Co", "4i", 0.3528, 0, 0.5486], ["Co", "8j", 0.1392, 0.3521, 0.0527], ["S", "4i", 0.119, 0, 0.3903], ["S", "4i", 0.4166, 0, 0.2191], ["S", "8j", 0.1276, 0.1582, 0.8863], ["S", "8j", 0.1458, 0.2936, 0.3997]], "relaxed_in": "r²SCAN", "starting_structure": "a guess, made by putting other elements into another crystal's structure, and relaxing or resizing it with learned potentials"}, "ground_state": {"method": "r²SCAN", "program": "dft", "energy_above_hull_meV_per_atom": 67, "band_gap_eV": 0.0, "magnetic_order": "antiferromagnetic", "kind_of_order_is_decided_in_this_method": false}, "notes_on_the_results": {"notes": ["The remaining notes are on the crystal's structure and ground state.", "The crystal lies 67 meV per atom above another structure of this formula, a measured one (COD 1011005) in space group Fd-3m.", "The magnetic order is undecided, since the lowest states are too close to rank with confidence. DFT often gives a metal weak moments that the real one lacks, so this one's may not be real."]}, "run_times": {"this_property": ["HSE06 single point with band energies (21 atoms, 75 k-points, bands at 13 k-points, spin-polarised): 5.8 min on 16 vCPUs (Intel Xeon).", "HSE06 single point with band energies (21 atoms, 75 k-points, bands at 15 k-points, spin-polarised): 4.5 min on 32 vCPUs (Intel Xeon).", "PBEsol+U single point, 2 runs (21 atoms, 12 k-points, spin-polarised): 12 to 14 s each on 4 vCPUs (Intel Xeon).", "PBEsol+U search for the lowest filling of the orbitals (21 atoms, 12 k-points, spin-polarised, light settings): 55 s on 4 vCPUs (Intel Xeon).", "Together these used 4.0 vCPU-hours."]}}